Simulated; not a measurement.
{"formula": "SnO", "space_group": "P4/nmm", "property": "Raman spectrum", "method": {"name": "harmonic modes at Γ, from force constants by displacements in r²SCAN+rVV10", "program": "The DFT code, with our own scripts for the modes and their symmetries", "known_error": "In our tests on 8 metals, half of 23 measured Raman lines were met within 2.1%, but three were 13 to 15% off."}, "notes": ["The lines' areas aren't calculated.", "The k-points can move a metal's low modes far: in our tests a denser mesh raised one by half in one metal, and made a large imaginary one real in another.", "The values leave out spin–orbit coupling."], "caution": "Some of these results are doubtful; see the notes after them.", "structure": {"origin_choice": 2, "cell": {"a": 3.794, "c": 4.768}, "sites": [["Sn", "2c", 0.25, 0.25, 0.2403], ["O", "2a", 0.75, 0.25, 0]], "relaxed_in": "r²SCAN+rVV10", "starting_structure": "a measured one from the Crystallography Open Database"}, "values": {"lines_allowed_by_symmetry": 4, "strongest_line_cm-1": null, "strongest_line_percent_of_area": null, "strongest_line_efficiency_1e-9_per_cm_per_sr": null, "total_efficiency_1e-9_per_cm_per_sr": null, "lines": [{"frequency_cm-1": 117, "symmetry": "Eg", "kinetic_energy_and_motion": "Sn 100%"}, {"frequency_cm-1": 215, "symmetry": "A1g", "kinetic_energy_and_motion": "Sn 100%"}, {"frequency_cm-1": 359, "symmetry": "B1g", "kinetic_energy_and_motion": "O 100%"}, {"frequency_cm-1": 480, "symmetry": "Eg", "kinetic_energy_and_motion": "O 100%; stretches Sn–O"}], "optical_modes_by_where_symmetry_allows_them": {"Raman": "A1g + B1g + 2Eg", "infrared": "A2u + Eu"}}, "ground_state": {"method": "r²SCAN+rVV10", "program": "dft", "energy_above_hull_meV_per_atom": 39, "magnetic_order": "none"}, "notes_on_the_results": {"notes": ["This crystal's measured lines, matched by symmetry and order, are as quoted by Biswas and Pati (arXiv:1907.08836).", "In r²SCAN+rVV10 the crystal has no gap, so any laser would be in resonance.", "A separate calculation of its harmonic spectrum, by frozen waves, found no imaginary mode at its own wavevectors.", "The remaining notes are on the crystal's structure and ground state.", "Only estimates put some other structures of this formula higher, so one may still be lower. They rest partly on a stored DFT result in the DFT code's r²SCAN+rVV10, and partly on structures that a learned potential relaxed, and DFT didn't.", "The ground state's bands, in r²SCAN+rVV10, touch or overlap only slightly, and that functional can close a real gap."]}, "run_times": {"this_property": ["r²SCAN+rVV10 finite-difference Γ-point phonons with their ground state (4 atoms, 2,880 k-points): 41 s on 16 vCPUs (AMD EPYC)."]}}